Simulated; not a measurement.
{"formula": "MgVPt2", "space_group": "P4/mmm", "property": "orbital make-up of the electronic states", "method": {"name": "r²SCAN, with Löwdin's projections of the states", "program": "our DFT code", "known_error": "In our tests on 61 crystals, our DFT code and VASP agreed within 0.05 eV on a centre and 1 point on a share nine times in ten, but another choice of orbitals often changes a share by 10 to 60% of itself, and typically moves a centre by 0.1 eV, or by 0.3 for an early metal's d and 0.7 for a metal's p."}, "notes": ["Our DFT code projects the states on free atoms' orbitals, made orthogonal by Löwdin's method, and our own script averages over energy, so counts and shares are approximate.", "A shell's centre is the mean energy of the middle 80% of its filled states, over all its element's atoms, and its marks are the means around their 10% and 90% points. Its count includes its share of the bonds, so a formally empty shell has one too.", "Energies are from the Fermi level, and states are counted down to −12 eV, or −17 for V 3d. A shell may have gaps between its marks, so its centre is a mean and needn't be a level. Weight in a distant band can pull a mark far out, and the centre too.", "Densities of states are of both spins, and are converged to about 5%, except beside narrow peaks and in dips. Those at the Fermi level are averaged over about 0.1 eV, so beside a steep edge they take in its tail.", "The rest of the states lies in shells that aren't named, such as most elements' outer s, or in no orbital, as between the atoms. Most metals' empty p shells aren't projected on, so their neighbours' counts and shares take in part of that weight.", "These states are calculated without spin–orbit coupling, which would split Pt 5d.", "The remaining notes are on the crystal's structure and ground state.", "r²SCAN can give a metal moments that are too large, or that the real one lacks, and can choose the wrong order."], "caution": "The crystal's structure or ground state is in some doubt; see the notes after the results.", "structure": {"cell": {"a": 2.84, "c": 7.426}, "sites": [["Mg", "1a", 0, 0, 0], ["V", "1b", 0, 0, 0.5], ["Pt", "2h", 0.5, 0.5, 0.2577]], "relaxed_in": "r²SCAN", "starting_structure": "a calculated one from the Alexandria database"}, "values": {"filled_shells": {"V 3d": {"electrons_per_atom": 3.8, "centre_eV": -1.95, "lower_mark_eV": -5.1, "upper_mark_eV": -0.3}, "Pt 5d": {"electrons_per_atom": 9.1, "centre_eV": -3.86, "lower_mark_eV": -5.6, "upper_mark_eV": -2.0}}, "states_at_the_fermi_level_per_eV_per_atom": 0.41, "mean_states_per_eV_per_atom_in_ranges_from_the_fermi_level": {"−1.5 to 0 eV": 0.66, "−0.3 to 0 eV": 0.56, "0 to 0.3 eV": 0.37, "0 to 1.5 eV": 0.63}, "shares_at_the_fermi_level_percent": {"V 3d": 58, "Pt 5d": 25, "the rest": 17}, "states_at_the_fermi_level_per_eV_per_atom_of_its_element": {"V 3d": 0.95, "Pt 5d": 0.21}}, "ground_state": {"method": "r²SCAN", "program": "our DFT code", "energy_above_hull_meV_per_atom": 42, "magnetic_order": "antiferromagnetic"}, "notes_on_the_results": {"notes": ["Within 1.5 eV of the Fermi level the density of states, per eV and atom and averaged over about 0.1 eV, is highest (0.94) at +0.85 eV. Within 1.5 eV of the Fermi level it is lowest (0.36) at +0.15 eV.", "The remaining notes are on the crystal's structure and ground state.", "In its magnetic order, a distortion strains the crystal by up to 0.3%, which is averaged out in the structure that is given."]}, "run_times": {"this_property": ["Our DFT code, r²SCAN single point with density of states (8 atoms, 588 k-points, 3,887-point k-mesh for the density of states, spin-polarised): 67 s on 16 vCPUs (AMD EPYC)."]}}